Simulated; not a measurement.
{"formula": "FeRuRhSi", "space_group": "F-43m", "property": "magnetic ground state among collinear orders", "method": {"name": "r²SCAN", "program": "dft", "known_error": "On metals of V to Ni other than oxides and halides in our tests, it told rightly whether a magnet has a net moment or is an antiferromagnet in 82 of 96, made strong magnets' net moments 14% too large on average, and gave moments to 13 of 22 that have no magnetic order. Its competing phases and elements may have used any of our builds. Put on one zero, their energies agreed within 0.13 meV per atom in nine of ten, but about one magnetic run in fifty ended in another state."}, "notes": ["The moments are spins alone, and a site's is that within a sphere whose radius is about 0.4 of its atom's shortest bond.", "Moments that are too large can reverse the polarisation's sign, as they do in iron.", "r²SCAN puts the magnetic metals Cr, Fe and Co too low in energy beside many of their compounds, so one that has been made can seem unstable, most of all where that element is among its competing phases.", "In our tests r²SCAN made most magnetic metals' net moments too large, a few by over half. A weak moment can be several times too large, and even a large one may not be real."], "caution": "Some of these results are doubtful; see the notes after them.", "values": {"magnetic_order": "ferromagnetic", "kind_of_order_is_decided_in_this_method": true, "net_moment_μB_per_formula_unit": 4.61, "magnetisation_T": 1.05, "site_moments_μB": {"Fe": 3.31, "Ru": 0.74, "Rh": 0.55}, "spin_polarisation_at_fermi_level_percent": -54, "list_of_orders": [{"order": "parallel spins", "energy_meV_per_magnetic_atom": 0}, {"order": "spins opposed in 1/4 of the Fe–Fe pairs at 4.17 Å and half at 5.89 Å", "energy_meV_per_magnetic_atom": 106}, {"order": "spins opposed in 2/3 of the Fe–Fe pairs at 4.17 Å and 1/3 at 5.89 Å", "energy_meV_per_magnetic_atom": 121}, {"order": "spins opposed in 2/3 of the Fe–Fe pairs at 4.17 Å and none at 5.89 Å", "energy_meV_per_magnetic_atom": 136}]}, "structure": {"cell": {"a": 5.894}, "sites": [["Fe", "4a", 0, 0, 0], ["Ru", "4c", 0.25, 0.25, 0.25], ["Rh", "4d", 0.75, 0.75, 0.75], ["Si", "4b", 0.5, 0.5, 0.5]], "relaxed_in": "r²SCAN", "starting_structure": "a calculated one from the Alexandria database"}, "ground_state": {"method": "r²SCAN", "program": "dft", "energy_above_hull_meV_per_atom": 15}, "notes_on_the_results": {"notes": ["By their coarse meshes of k-points, the list's energies can be several meV off.", "The polarisation is averaged over about 0.1 eV, and is negative since it favours the minority spin.", "This is the lowest state found from seven collinear starts. The list's distances and energies, per Fe, are from rougher runs with fewer k-points, on the structure relaxed from parallel spins. With the two compared states relaxed and with the full k-points, the best other state of short period (spins opposed in 2/3 of the pairs at 4.17 Å and none at 5.89 Å) lies 135 meV per Fe higher. An order that turns over less often, as with two layers up and two down, or unevenly, as with one spin in four, lies closer to parallel spins, at +96 meV per Fe with the full k-points, but isn't counted as the best other state. At least one more order whose period is longer than the shortest in its direction lies closer too, and isn't counted either. The list leaves out further states, from +166 up.", "It isn't a half-metal: the minority spin has a gap of 0.30 eV, but the Fermi level lies 0.22 eV above it.", "The ground state leaves out spin–orbit coupling, which is strong on Ru, and can change or remove the moments, and with them the order and any gap."]}}